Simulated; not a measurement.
{"material": "I4/mcm Ta₂B(001) on Fm-3m LaS(100)", "family": "joints between two conductors", "design": {"substrate": "LaS", "film": "Ta2B", "fit": 1}, "method": "One abrupt interface between two stoichiometric slabs in vacuum, at 0 K, with the film strained to the substrate. Indices are on the axes of each space group's standard setting. Each crystal was relaxed beforehand in r²SCAN+rVV10 in VASP. The learned potential PET-MAD ranked its faces and endings, and with D3 chose the arrangement, and but for magnetic metals and some other magnets set the film's thinning and inner displacements and each slab's far face, which DFT holds as they are. r²SCAN+rVV10 in our DFT code (PAW, 480 eV, dipole correction) relaxed up to 6 Å on each side of the interface, and the same atoms of each slab alone, for up to three pairs of endings. The values are those of the pair with the highest work of separation less the cost of its two cuts, which is the potential's less what the bare slabs gain in DFT.", "check_against_measurements": {"summary": "The works were compared with published values for 30 pairs. The 6 pairs of solid elements, whose values rest on estimated surface energies, were 0.27 J/m² off (root mean square), but the 24 of a metal on a carbide, nitride or boride, mostly measured as liquid drops and then raised by 28% (the median by which the solid metals' calculated surface energies exceed their liquids' measured surface tensions), were 1.3 J/m² too high on average, and their differences hardly beat predicting none (1.15 against 1.26 J/m²). The work functions of 41 faces, nearly all of elements, were 0.31 eV off, and 0.11 eV too low on average. Works between other compounds, and the distance, are unchecked. About a fifth of the library was added after this comparison: most of its magnets, ordered alloys and semimetals, every crystal of over 24 atoms, and those with Pr, Nd or a noble gas.", "properties": {"work of separation": {"bar": "missed, with an error in a change of 1.18 J/m², against a bar of 0.45 and 1.44 for predicting no change", "least_change_taken_as_resolved": "1.45 J/m²"}, "contact potential": {"bar": "missed, with an error in a change of 0.41 eV, against a bar of 0.30 and 0.82 for predicting no change", "least_change_taken_as_resolved": "0.45 eV"}}}, "warnings": ["Nothing tests how far the two crystals would react in time, or whether this interface could be grown. Other faces, endings or oxygen contents can give very different values."], "substrate": {"formula": "LaS", "space_group": "Fm-3m", "lattice_lengths_A": [5.866, 5.866, 5.866], "face": "(100)", "cells_in_the_ending": 1, "outer_planes_before_relaxing": "LaS, LaS at 2.9 Å", "on_the_relaxed_bare_face": "each element's outermost atom lies at a depth of 0.0 Å for S and 0.2 Å for La", "bare_work_function_eV": 1.96}, "film": {"formula": "Ta2B", "space_group": "I4/mcm", "lattice_lengths_A": [5.768, 5.768, 4.861], "face": "(001)", "cells_in_the_ending": 1, "outer_planes_before_relaxing": "B₂, Ta₄ at 1.2 Å, B₂ at 2.4 Å", "on_the_relaxed_bare_face": "each element's outermost atom lies at a depth of 0.0 Å for B and 0.6 Å for Ta", "note": "The lattice lengths are the unstrained crystal's, and the bare levels the strained film's.", "bare_work_function_eV": 5.47}, "fit": "1 cell of Ta₂B(001) on 2 of LaS(100), with [100] along [001], in 34.4 Å² and 46 atoms; the film is strained by +1.7% and +1.7% in the plane and −1.3% along its normal", "values": {"work_of_separation_J_per_m2": 2.15, "shortest_distance_across_A": 3.09, "contact_potential_eV": 3.51}, "standard_errors": {"work_of_separation_J_per_m2": 0.07, "contact_potential_eV": 0.13, "shortest_distance_across_A": 0.05}, "definitions": {"work_of_separation_J_per_m2": "The energy to part the interface into two relaxed slabs, with the film still strained.", "shortest_distance_across_A": "The shortest distance between an atom of the substrate and one of the film.", "contact_potential_eV": "The film's work function less the substrate's, on the bare faces that join.", "standard_errors": "Rough allowances for tied endings, a field in a slab, charge in r²SCAN's bands or a semimetal's gap on the k-mesh. They aren't statistical, and leave out the method's own error."}, "search": ["the learned potential PET-MAD, with D3's dispersion, relaxed 30 placings of 3 pairs of endings, and has a work of separation of 2.12 J/m² for this one", "LaS ends, before relaxing and in one cell of its face, in LaS, LaS at 2.9 Å", "Ta₂B ends, before relaxing and in one cell of its face, in B₂, Ta₄ at 1.2 Å, B₂ at 2.4 Å"], "other_endings": ["in the same DFT with Ta₂B ending in B, Ta₄ at 1.2 Å, B₂ at 2.4 Å (the cut goes through a plane of B₂, and leaves it partly filled, with B), which ranks 0.14 J/m² behind: contact potential +3.24 eV and work of separation 2.01 J/m², with a bare work function of 5.20 eV for Ta₂B and B–La nearest across (its joined cell's furthest atom, of B, moved 0.52 Å)", "in the same DFT with Ta₂B ending in Ta₄, B₂ at 1.2 Å, Ta₄ at 2.4 Å, which ranks 0.28 J/m² behind: contact potential +2.98 eV and work of separation 1.84 J/m², with a bare work function of 4.94 eV for Ta₂B and Ta–S nearest across (its joined cell's furthest atom, of S, moved 0.72 Å)", "another pair of endings ties with the first, in this ranking or in the potential's alone, so its values could have come first"], "bonding": "shortest distance across 3.09 Å (B–La, the film's atom first); contacts within 1.17 times their covalent radii and 0.7 Å of both atoms' shortest: B–La 11.6 per nm² at 3.09 Å, Ta–La 5.8 per nm² at 3.10 Å", "structure": {"cell_A": [[4.148, 4.148, 0.0], [-4.148, 4.148, 0.0], [0.0, 0.0, 35.84]], "symbols": "La S La S La S La S La S La S La S La S Ta Ta Ta Ta B B Ta Ta Ta Ta B B Ta Ta Ta Ta B B Ta Ta Ta Ta B B Ta Ta Ta Ta B B", "substrate_atoms": 16, "positions_from_the_learned_potential_A": [[2.07, 2.08, 7.28], [-0.0, 0.01, 7.04], [-0.0, 0.0, 10.08], [2.07, 2.08, 10.09], [2.08, 2.08, 13.0], [-4.13, 4.15, 13.1], [-4.11, 4.14, 16.36], [2.07, 2.12, 15.81], [-2.08, 2.08, 7.28], [-0.0, 4.15, 7.04], [-0.0, 4.15, 10.08], [-2.08, 2.08, 10.09], [2.08, 6.21, 13.0], [-0.01, 4.15, 13.1], [-0.02, 4.14, 16.37], [2.08, 6.15, 15.81], [2.08, 5.52, 28.8], [2.07, 2.76, 28.8], [-3.46, 4.14, 28.8], [-0.71, 4.14, 28.8], [-0.0, 6.21, 27.68], [-0.0, 2.07, 27.67], [-2.08, 5.55, 26.46], [-2.08, 2.73, 26.46], [0.66, 4.14, 26.46], [3.48, 4.14, 26.46], [-0.0, 2.07, 25.24], [-0.0, 6.21, 25.24], [2.07, 5.52, 24.05], [2.07, 2.76, 24.05], [-3.46, 4.14, 24.05], [-0.7, 4.14, 24.05], [-0.0, 6.21, 22.91], [-0.0, 2.07, 22.9], [-2.08, 5.55, 21.64], [-2.08, 2.74, 21.64], [0.68, 4.14, 21.64], [3.46, 4.14, 21.64], [-0.0, 2.07, 20.39], [-0.0, 6.22, 20.38], [2.07, 5.56, 19.15], [2.07, 2.72, 19.15], [-3.47, 4.14, 19.31], [-0.68, 4.14, 19.31], [-0.0, 6.21, 18.56], [-0.0, 2.07, 18.56]], "relaxed_positions_A": [[2.07, 2.08, 7.28], [-0.0, 0.01, 7.04], [0.0, 0.0, 10.08], [2.07, 2.08, 10.09], [2.07, 2.08, 12.96], [-4.14, 4.15, 13.12], [-4.13, 4.14, 16.32], [2.07, 2.13, 15.79], [-2.08, 2.08, 7.28], [-0.0, 4.15, 7.04], [0.0, 4.15, 10.08], [-2.08, 2.08, 10.09], [2.07, 6.21, 12.96], [-0.01, 4.15, 13.12], [-0.02, 4.14, 16.32], [2.07, 6.16, 15.79], [2.08, 5.52, 28.83], [2.07, 2.76, 28.83], [-3.45, 4.14, 28.83], [-0.7, 4.14, 28.83], [-0.0, 6.22, 27.71], [0.0, 2.07, 27.7], [-2.07, 5.55, 26.49], [-2.08, 2.73, 26.49], [0.66, 4.14, 26.49], [3.48, 4.14, 26.49], [-0.0, 2.07, 25.27], [-0.0, 6.21, 25.27], [2.07, 5.52, 24.08], [2.07, 2.76, 24.08], [-3.46, 4.14, 24.08], [-0.69, 4.14, 24.08], [-0.0, 6.22, 22.91], [-0.0, 2.07, 22.9], [-2.08, 5.53, 21.68], [-2.08, 2.75, 21.68], [0.69, 4.14, 21.68], [3.45, 4.14, 21.68], [-0.0, 2.07, 20.46], [-0.0, 6.22, 20.46], [2.07, 5.55, 19.21], [2.07, 2.74, 19.21], [-3.47, 4.14, 19.35], [-0.68, 4.14, 19.35], [-0.0, 6.22, 18.61], [-0.0, 2.07, 18.61]], "largest_force_eV_per_A": 0.018}, "run_times": ["structure search with the learned potential PET-MAD and D3 (46 atoms): 142 s on 16 vCPUs (AMD EPYC).", "r²SCAN+rVV10 relaxation of a slab in our DFT code, 7 runs (16 to 46 atoms): 37 to 223 s each on 16 vCPUs (AMD EPYC, Intel Xeon).", "r²SCAN+rVV10 single point of a slab in our DFT code, 7 runs (16 to 46 atoms): 19 to 85 s each on 16 vCPUs (AMD EPYC, Intel Xeon)."]}